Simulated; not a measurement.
{"step": "CH3N(C)CH2CHCH2* → CH3N(C)CH2CCH2* + H*", "face": "Ni(111)", "about": "Part of a network of reactions for the thermal atomic layer deposition of Ni on itself. The slab was cut from the crystal at rev-vdW-DF2's lattice (a = 3.497 Å), and is 6.1 Å thick, with its lowest 50% of atoms held. It's a magnet in rev-vdW-DF2, with up to 0.7 μB on an atom, and the learned potentials that proposed its structures take no spin. In rev-vdW-DF2's tests of this slab with Cl, CO and an adatom, a finer k-mesh than the energies' moved an energy of adsorption by up to 0.01 eV (0.8%), a wider cell (where the site was the same) by 0.007 eV (0.4%), and more held layers by 0.01 eV (0.6%), where the percentages are of those energies' mean size. r²SCAN+rVV10 makes the clean slab a stronger magnet than rev-vdW-DF2 does (0.81 μB an atom against 0.65), and can stand apart on it: counted from CH₄ and H₂, it puts a C atom 0.48 eV higher, against at most 0.13 on the pure metals without spin.", "method": "Plane-wave PAW DFT in our DFT code. rev-vdW-DF2 made the structures and vibrations, from starts that learned potentials proposed, and r²SCAN+rVV10, optB88-vdW and RPBE are single points on those structures. optB88-vdW is close kin to rev-vdW-DF2, so their agreement shows little, and RPBE has no dispersion, so it binds large fragments too weakly. A star marks what is adsorbed. Each fragment is alone in its cell on a clean face, where a film that grows is crowded and rough. Energies are electronic, with no zero-point energy unless they say so. The slab is Ni64, with its lowest 32 atoms held, in a cell of 0.85 nm² by 22.5 Å, with a dipole correction. Its k-mesh is 2×2 shifted for structures and 3×3 shifted for energies, which are extrapolated from a Gaussian smearing of 0.2 eV. Each energy had a search for lower electronic states. rev-vdW-DF2's also tested for a magnet, and the other methods have spin only where it found one. Wavenumbers are with the slab held still, so by the reduced mass the stretch of a bond to one of its atoms is too low, by up to about half where that atom is much the lighter. Reactants and products are each at their lowest found, and apart, from runs that aren't among those timed here. Atoms count as bonded within 1.22 times the sum of their covalent radii plus 0.1 Å, and hollows of different stacking aren't told apart.", "search": "The learned potential PET-MAD began 18 scans and 40 guesses with the bonds half made, and refined the lowest, which it also tried at 24 other places. Another learned potential climbed from 32 copies of the lowest tops. DFT tried 3 of the lowest paths, and a lower one may exist. Moves between sites and conformers are taken to be faster than the step. One calculator jumped between all these structures, which is the likely cause of any warning on its trajectory's energy.", "known_errors": ["Against 15 barriers of small molecules on Ru, Rh, Ir and NiAl, derived from measurements (three are those of functionals that match molecular beams, one of them RPBE), the mean absolute error was 0.41 eV (46% of the mean size) in rev-vdW-DF2, 0.50 (55%) in r²SCAN+rVV10, 0.35 (39%) in optB88-vdW and 0.16 (18%) in RPBE. On average rev-vdW-DF2 put the 7 from the gas 0.56 eV (77%) too low, the 5 splittings on the surface 0.29 eV (31%) too low and the 3 recombinations 0.28 eV (22%) too high. In rev-vdW-DF2, 29 differences between them of over 0.2 eV (0.87 on average) were 58% off, and 86% had the right sign. So rev-vdW-DF2 missed our pass mark (0.2 eV and 25%, with differences under 50% off and 85% right in sign). RPBE met it. Trends between faces are barely tested. No measured case had a halogen, a precursor or a large ligand, or was on Mo or a silicide.", "A random 162 steps were searched again on PET-MAD alone, about three times as hard and from another seed. In rev-vdW-DF2 its top was over 0.1 eV lower (about 14% of a typical barrier) in 24, and that much higher in 11. Only 10 of the lower ones were converged saddles that lead to the products, and those were at most 0.5 eV lower.", "As a test of the program alone, VASP made r²SCAN+rVV10 single points on the same structures for 1099 steps of smaller fragments without spin. Its barriers differed from our DFT code's by a mean 0.004 eV (0.6% of their mean size), and by at most 0.03."], "outcome": "The top is a saddle that was converged on DFT's forces, with a negative curvature along its mode. DFT relaxations from its two sides gave the structures before and after it. Those could stop at 0.05 eV/Å, so either may be a shelf and no true minimum.", "top_above_the_reactants_eV": {"rev-vdW-DF2": 0.68, "r²SCAN+rVV10": 0.65, "optB88-vdW": 0.79, "RPBE": 0.82, "range": "0.17 eV, 23% of their mean size (0.14 eV without RPBE)"}, "reaction_energy_eV": {"rev-vdW-DF2": 0.1, "r²SCAN+rVV10": 0.11, "optB88-vdW": 0.2, "RPBE": 0.24, "range": "0.14 eV, 86% of their mean size (0.10 eV without RPBE)", "signs": "agree"}, "rates": {"about": "By transition-state theory, at kT/h over the highest in free energy of the top and the two sides, with no tunnelling, diffusion or count of equivalent paths. Where two fragments meet, a constant is per site, and is to be multiplied by both coverages. The adsorbate's atoms vibrate harmonically on a rigid slab, with imaginary modes and those under 50 cm⁻¹ raised to that, which understates the entropy of what is loosely bound.", "°C": [200, 300, 400], "forward": {"rev-vdW-DF2_zero_point_change_to_the_top_eV": -0.18, "rev-vdW-DF2_prefactor_over_the_top_at_300_°C_per_s": "8.1e+12", "log10_rate_constant_per_s": {"rev-vdW-DF2": [7.4, 8.5, 9.2], "r²SCAN+rVV10": [7.7, 8.7, 9.4], "optB88-vdW": [6.3, 7.5, 8.4], "RPBE": [6.0, 7.2, 8.1], "range": [1.7, 1.5, 1.3], "range_without_RPBE": [1.4, 1.2, 1.0]}}, "backward": {"rev-vdW-DF2_zero_point_change_to_the_top_eV": -0.01, "rev-vdW-DF2_prefactor_over_the_top_at_300_°C_per_s": "1.1e+13", "log10_rate_constant_per_s": {"rev-vdW-DF2": [6.9, 8.0, 8.8], "r²SCAN+rVV10": [7.3, 8.3, 9.1], "optB88-vdW": [6.8, 7.9, 8.7], "RPBE": [6.8, 8.0, 8.8], "range": [0.5, 0.4, 0.4], "range_without_RPBE": [0.5, 0.4, 0.4]}}}, "in_rev-vdW-DF2": {"apart": {"CH3N(C)CH2CHCH2*": "C to 3 Ni; C to 1 Ni; C to 2 Ni", "CH3N(C)CH2CCH2*": "C to 3 Ni; C to 2 Ni (×2); H to 1 Ni", "H*": "H to 3 Ni"}, "along_the_path": {"before": {"eV_against_the_top_on_the_structures_mesh": -0.53, "parting_C10–H11_Å": 1.1, "bonded": "C to 3 Ni; C to 1 Ni (×2)"}, "top": {"eV_against_the_top_on_the_structures_mesh": 0.0, "parting_C10–H11_Å": 1.66, "bonded": "C to 3 Ni; C to 2 Ni (×2); H to 1 Ni (×2)"}, "after": {"eV_against_the_top_on_the_structures_mesh": -0.54, "parting_C10–H11_Å": 2.69, "bonded": "C to 3 Ni; C to 2 Ni (×2); H to 3 Ni; H to 1 Ni"}}, "at_the_top": {"bonds_to_the_slab_Å": {"C1–Ni(s)": [1.84, 1.84, 1.9], "C10–Ni(s)": [1.9, 2.06], "H11–Ni(s)": [1.51], "C12–Ni(s)": [2.02, 2.21], "H13–Ni(s)": [1.82]}, "own_bonds_Å": {"C1–N2": 1.34, "N2–C3": 1.46, "N2–C7": 1.47, "C7–C10": 1.52, "C10–C12": 1.44}, "bader_charge_e": -0.6, "bader_charges_e": {"C1": 0.11, "N2": -1.1, "C3": 0.34, "C7": 0.35, "C10": -0.23, "C12": -0.22}, "work_function_eV": {"clean": 5.33, "with_it": 3.73}, "d_band_centre_of_the_bonded_atoms_when_clean_eV": -1.46, "moment_of_the_cell_μB": {"clean": 41.45, "with_it": 38.61}, "largest_move_of_a_slab_atom_Å": 0.16, "wavenumbers_cm-1": "862i 49 121 136 150 200 236 252 321 368 391 409 437 526 530 660 674 865 911 916 959 1040 1077 1089 1162 1171 1207 1260 1371 1393 1397 1422 1430 1483 1814 2542 2865 2910 2915 2977 2979 3041", "structure_Å": "C1 0.00 0.00 1.21; N2 -0.32 -0.29 2.48; C3 0.19 0.49 3.60; H4 1.02 -0.04 4.10; H5 0.55 1.45 3.22; H6 -0.62 0.66 4.33; C7 -0.98 -1.57 2.77; H8 -1.63 -1.41 3.65; H9 -0.22 -2.32 3.05; C10 -1.82 -2.13 1.63; H11 -3.08 -1.07 1.46; C12 -2.42 -3.43 1.80; H13 -3.56 -3.45 1.84; H14 -2.03 -4.14 2.55; Ni(s) -1.23 0.86 0.05; Ni(s) 0.02 -1.35 -0.03; Ni(s) 1.24 0.82 0.13; Ni(s) -1.25 -3.45 0.15; Ni(s) -2.49 -1.27 0.08; Ni(s) -3.74 -3.52 0.03"}}, "run_times": ["a search for a fragment's poses with the learned potential PET-MAD (78 atoms): 699 s on 16 vCPUs (Intel Xeon).", "a search for a step's saddles with the learned potential PET-MAD (78 atoms): 1,398 s on 16 vCPUs (Intel Xeon).", "rev-vdW-DF2 search for a saddle and its ends in our DFT code, with the learned potential PET-MAD choosing the steps (78 atoms): 3,612 s on 16 vCPUs (Intel Xeon).", "rev-vdW-DF2 relaxation of a slab in our DFT code (64 atoms): 78 s on 16 vCPUs (AMD EPYC).", "rev-vdW-DF2 single point on a slab in our DFT code, with a search for lower electronic states, 3 runs (64 to 78 atoms): 145 to 356 s each on 16 vCPUs (AMD EPYC, Intel Xeon).", "r²SCAN+rVV10 single point on a slab in our DFT code, with a search for lower electronic states, 2 runs (64 to 78 atoms): 550 to 1,737 s each on 16 vCPUs (Intel Xeon).", "optB88-vdW single point on a slab in our DFT code, with a search for lower electronic states, 2 runs (64 to 78 atoms): 158 to 267 s each on 16 vCPUs (AMD EPYC, Intel Xeon).", "RPBE single point on a slab in our DFT code, with a search for lower electronic states, 2 runs (64 to 78 atoms): 110 to 316 s each on 16 vCPUs (AMD EPYC, Intel Xeon).", "searches for saddles and their ends with a learned potential, and not DFT (78 atoms): 17 s on one shared H100.", "rev-vdW-DF2 force constants of an adsorbate by finite differences in our DFT code, 3 runs (78 atoms): 543 to 1,162 s each on 16 vCPUs (AMD EPYC, Intel Xeon)."]}